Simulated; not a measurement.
{"property": "core-level binding energies and their shifts (XPS)", "surface": "hydroxylated monoclinic HfO₂(001), with 7.6 bridging OH per nm²", "species": "HF (hydrogen fluoride), adsorbed whole. Its F is bonded to 1 Hf of the surface. It donates 1 hydrogen bond.", "structure_from": "r²SCAN+rVV10 in our DFT code relaxed it, after a search with a learned potential. It's the lowest structure found in which the adsorbate stays whole, but the search also met a lower product of a reaction. In that functional it lies at -0.79 eV from the clean slab and the free adsorbate.", "series": ["Core levels after adsorption of the hydrides of C, N, O and F on hydroxylated monoclinic HfO₂(001), with 7.6 bridging OH per nm², changing the element", "Core levels after adsorption of the hydrogen halides on hydroxylated monoclinic HfO₂(001), with 7.6 bridging OH per nm², changing the halogen", "Core levels after adsorption of fluorinating gases on hydroxylated monoclinic HfO₂(001), with 7.6 bridging OH per nm², changing the gas", "Core levels after adsorption of HF on hydroxylated HfO₂, changing its form and face", "Core levels after adsorption of HF on monoclinic HfO₂(001), changing how the surface is ended"], "slab": "The slab was cut from the bulk crystal, with 4 trilayers, of which the lowest is held. Water was split on it, at places that were sought with the learned potential PET-MAD and ranked in r²SCAN+rVV10. Its back has the same ending, which is held too. Here its cell has 17 H, 72 O, 32 Hf and F in all, on 1.06 nm², which makes 0.95 of the added species per nm².", "definition": "A binding energy is the energy that takes one electron out of that atom's core shell, with the other electrons relaxed and the nuclei held, as in the main line of an X-ray photoelectron spectrum (XPS). It counts from the clean face's vacuum level, with the substrate's own lines held where they are on the clean face, as spectra are aligned in practice. A measured spectrum counts from the sample's Fermi level, and so lies several eV lower, so it's the distances between the lines here, the substrate's included, that compare with one. A shift is this line less the other, so that a positive one is a higher binding energy. Its initial-state part is the change in the depth of the shell's Kohn–Sham level without a hole, and its final-state part is the rest, which is negative where the hole is better screened. Satellites, multiplets and vibrations are left out.", "method": "Plane-wave PAW DFT in VASP 6.6.1, in r²SCAN, HSE06 and PBEsol, all on that one structure, with a cutoff of 450 eV, real-space projectors, Gaussian smearing of 0.05 eV, the Γ point, and the Coulomb kernel cut off across the vacuum. The PAW files are H, O, Hf_sv_GW and F. Each energy is the difference of two self-consistent total energies, with and without the hole (ΔSCF). The hole is spherical and has no spin, and the rest of the core is frozen. The runs have no spin. The electron leaves the slab. Our own classical correction turns the thin slab, with a hole in every cell, into a thick solid with one hole. It treats the hole as a charge in a layered dielectric (after Komsa and Pasquarello, Phys. Rev. Lett. 110, 095505, 2013), whose permittivity is the slab's own answer to a field in r²SCAN. With a hole the bands' fillings are held, with few or no empty bands, so VASP's warnings of too few bands and of their order are expected. The energy is minimised until a step gains under 3 meV, or for at most 16 steps (twice, if those still gain over 30), in PBEsol from the ground state's orbitals, and then in each other functional from the last one's. That aims at the state which grows out of the ground state, though where the hole pulls an empty level down, electrons can drift into it. Charges are Bader's, from critic2, and count the hole's own. They're only a rough guide to a shift, since a hole makes its atom's basin swell, and the border between two atoms of one element moves easily. So a species' gain of Bader electrons overstates what the hole draws from the slab, most of all where its atom is bonded to the surface. A bond here is a distance within about 0.4 Å of the sum of two covalent radii.", "scale": "The calculation gives only differences, so each functional is made to match one measured line of each element, which no shift depends on: F 1s at 694.31 eV in HF gas (as given by Beach, 1985); Hf 4f7/2 at 14.2 eV from the Fermi level in hafnium (as given by the X-Ray Data Booklet), with HSE06 made to match r²SCAN on HfCl4 gas instead; O 1s at 539.9 eV in H2O gas (as given by Ozaki et al., 2016). ", "known_errors": "Our lab check was on OH, water and small molecules on oxides, half of them on TiO₂. r²SCAN missed 14 measured shifts between two lines of one element in one sample by 0.30 eV on average, or 11% of their mean size (HSE06 by 0.31 eV and PBEsol by 0.29 eV), and by 1.1 at most, and had the right sign in 14 of the 14 of 0.2 eV or more. It missed 4 distances between lines of unlike elements by 0.34 eV on average, or 0.16% (HSE06 by 0.26 eV and PBEsol by 0.53 eV), and by 0.5 at most. That met our own marks. It had no case like this one, with such a species on this sort of substrate, so these values' errors may be larger. A transition metal's own line in a compound is less sure: r²SCAN missed 6 measured shifts of Ti, Cr, Fe and Co between gases by 0.45 eV on average, or 18% (HSE06 by 0.30 eV). The scale of Hf is set in a metallic crystal, and carries over to other materials less well. On such scales r²SCAN's binding energies of gases were off from measurements by -0.1 to +0.1 eV for Sn, -1.2 to -0.3 eV for Ti, -1.1 to -0.3 eV for Cr, +0.3 to +0.4 eV for Fe and +0.2 to +0.9 eV for Co (at most 0.3%), and no other element was tested. A distance between such a line and another element's has that error too, and shifts between like compounds should be surer. On the molecules by which we chose the PAW files, r²SCAN's shifts differed on average from those of all-electron PySCF, whose whole core relaxes, by 0.03 eV for F (3%; 8 molecules; 0.01 eV in the final-state part alone), 0.04 eV for Hf (2%; 3 molecules; 0.25 eV in the final-state part alone) and 0.03 eV for O (2%; 8 molecules; 0.05 eV in the final-state part alone). In tests on a few insulators and semiconductors, a line moved by 0.03 eV on average and 0.16 at most with the holes twice as far apart, at the same coverage (21 holes, in PBEsol); by 0.03 eV on average and 0.10 at most with a thicker slab (9 holes, in PBEsol); by 0.01 eV on average and 0.08 at most with a finer k-mesh (15 holes, in PBEsol); by 0.03 eV on average and 0.13 at most with a cutoff of 600 eV and exact projectors (9 holes, in r²SCAN). Between our thin slabs of one compound, the distance of the substrate's own lines from each other varies by up to about 0.4 eV (0.7 in SrTiO₃). No shift of a surface species from a free molecule was checked against measurements, and such a one also has the error of the face's vacuum level. The lines are for this coverage, and include the field of the species in the other cells. In three PBEsol tests outside metals, a quarter of the coverage moved a line by 0.14 to 0.37 eV, or 14 to 27% of the species' change to the vacuum level. A line also depends on its structure: bonds 0.02 Å shorter moved one molecule's Hf 4f by 0.22 eV.", "substrate": {"about": "Its own lines are of a hole on one atom near the clean slab's middle, which is only 5 Å under its outermost atoms, moved by their initial-state shifts to the mean of that element's atoms there.", "binding_energy_eV": {"Hf 4f7/2": {"r²SCAN": 21.39, "HSE06": 21.39, "PBEsol": 21.0}, "O 1s": {"r²SCAN": 535.3, "HSE06": 535.31, "PBEsol": 535.4}}, "standard_deviation_of_those_atoms'_levels_in_r²SCAN_eV": {"Hf": 0.03, "O": 0.16}, "electronic_permittivity_in_the_slab's_middle_in_r²SCAN": 4.3, "change_of_the_vacuum_level_from_the_clean_face's_in_r²SCAN_eV": -0.05}, "lines": [{"line": "F 1s", "atom": "F1", "which_is": "F in HF, bonded to H, and to Hf of the surface", "atoms_like_it_with_itself": 1, "bond_lengths_ang": {"H": [1.01], "surface Hf": [2.42]}, "hydrogen_bonds": ["donated to O, 1.50 Å from the H"], "height_over_the_clean_face's_outermost_heavy_atom_ang": 0.7, "binding_energy_eV": {"r²SCAN": 691.32, "HSE06": 691.29, "PBEsol": 691.19}, "shifts": [{"from": "free HF's F bonded to H", "eV": {"r²SCAN": -2.99, "HSE06": -3.02, "PBEsol": -3.12}, "initial-state_part_in_r²SCAN_eV": -0.09, "final-state_part_in_r²SCAN_eV": -2.9}], "in_r²SCAN": {"bader_charge_without_and_with_the_hole_e": [-0.8, -0.02], "species'_gain_of_bader_electrons_with_the_hole": 0.2, "correction_for_the_hole's_images_already_included_eV": 3.16}}, {"line": "Hf 4f7/2", "atom": "Hf2", "which_is": "surface Hf bonded to 6 O, and to F of the species", "atoms_like_it_with_itself": 1, "bond_lengths_ang": {"O": [1.98, 2.06, 2.1, 2.16, 2.17, 2.25], "species F": [2.42]}, "height_over_the_clean_face's_outermost_heavy_atom_ang": -1.1, "binding_energy_eV": {"r²SCAN": 21.61, "HSE06": 21.63, "PBEsol": 21.22}, "shifts": [{"from": "the substrate's own line", "eV": {"r²SCAN": 0.22, "HSE06": 0.24, "PBEsol": 0.22}, "initial-state_part_in_r²SCAN_eV": -0.03, "final-state_part_in_r²SCAN_eV": 0.25}], "in_r²SCAN": {"bader_charge_without_and_with_the_hole_e": [2.65, 2.8], "correction_for_the_hole's_images_already_included_eV": 2.89}}], "agreement_of_the_functionals": {"shifts_whose_sign_they_agree_on": 2, "shifts_whose_sign_they_disagree_on": 0, "their_mean_span": "0.08 eV, or 5% of the shifts' mean size"}, "clean_face's_top_atoms'_binding_energies_in_r²SCAN_eV": ["Hf bonded to 6 O, 1.2 Å deep: 21.38", "Hf bonded to 7 O, 1.5 Å deep: 21.54"], "structure": {"about": "In Å, with z along the outward normal. The atoms with lines are numbered, and the rest of the species and the slab's nearest atoms follow.", "cell_ang": [[10.179, 0.0, 0.0], [0.0, 10.368, 0.0], [0.0, 0.0, 22.0]], "atoms": ["F1 0.00 0.00 0.00", "Hf2 -0.71 -1.43 -1.82", "H -0.54 0.82 -0.23", "O -1.38 1.98 -0.67", "H -1.85 2.25 0.13", "O -2.29 -0.49 -1.07", "O 0.57 0.03 -2.53", "O -1.25 -2.90 -3.22", "O -1.54 -3.06 -0.68", "O 1.11 -2.52 -1.35", "O -1.73 -0.40 -3.54", "H 1.71 -1.94 -0.83", "H -0.97 -3.67 -0.21", "H -3.36 -1.81 -1.05", "O 1.16 2.70 -1.41", "Hf -2.82 1.04 -2.22", "O 3.06 -0.40 -1.00", "Hf -0.66 3.69 -1.94", "Hf 2.32 1.04 -2.18", "Hf -2.75 -4.12 -2.15", "O -1.28 2.24 -3.24", "Hf -0.15 0.69 -4.45", "H 1.78 3.30 -0.94", "O -3.98 -2.50 -1.40", "Hf -2.38 -1.93 -4.87"]}, "run_times": ["the ground state of a slab in VASP, in PBEsol and then r²SCAN and then HSE06, with its answer to a field (122 atoms): 2,089 s on 16 vCPUs (AMD EPYC).", "a core hole of a slab in VASP, in PBEsol and then r²SCAN and then HSE06, 2 runs (122 atoms): 1,461 to 1,680 s each on 16 vCPUs (AMD EPYC, Intel Xeon)."]}